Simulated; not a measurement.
{"material": "amorphous Mg₀.₆Nb₀.₄O₁.₆ on GaN", "family": "amorphous insulators on GaN and silicon carbide", "design": {"channel": "GaN", "host": "Mg", "guest": "Nb", "share": 0.4, "nitrogen": 0}, "what": "one periodic stack of amorphous Mg₀.₆Nb₀.₄O₁.₆ and GaN(0001), with two interfaces", "formula": "Ga120Mg27Nb18H18N120O81", "method": "Quenched from the melt with the learned potential PET-MAD, and partly relaxed in r²SCAN with the channel's inner planes held. The barriers use this stack's line-up, HSE06 edges for the channel, and dielectric-dependent PBE0 edges for the vibrating glass. The channel is two mirrored halves, whose backs are capped with hydrogen and face each other across a gap.", "check_against_measurements": {"summary": "Barriers for holes were compared with 18 photoemission values from three groups, mostly of simple oxides on GaN. A change of insulator within one group's values was 0.63 eV off, against 1.03 eV for predicting no change, but among the metal oxides alone it was hardly better than predicting no change. Barriers for electrons failed the same check (1.6 eV off, no better than no change), and oxynitrides, the interface's own dipole and the other properties are unchecked.", "properties": {"barrier for holes": {"bar": "missed, with an error in a change of 0.63 eV, where 0.5 was allowed and predicting no change gives 1.03", "least_change_taken_as_resolved": "0.65 eV"}}, "failed": {"barrier for electrons": "an error in a change of 1.63 eV, against a bar of 0.50 and 1.60 for predicting no change"}}, "known_limit": "Against 12 measured cases on GaN and SiC, ten of this method's conduction edges were within about 0.8 eV, as often high as low. MgO's was about 3 eV too low, and that of an oxide of Al and Ti 1.5 eV too high. So a change in the barrier for electrons between insulators was no better than predicting none.", "caveats": ["By our own rule, a cell is partly crystallised if its cations' strongest Bragg peak is over half a perfect crystal's. Glassy ones have 0.15 to 0.4 of it, and some lie between.", "The hybrid's gaps of these glasses can miss those of real films by about 2 eV either way. Silica's is 9.9 eV against a measured 8.9 (Afanas'ev and Stesmans, 2000), and MgO's barriers on GaN are 2.3 eV for holes and 0.1 for electrons, against a measured 1.2 and 2.8 (Supardan and colleagues, 2019)."], "why_null": "On GaN, this method put the conduction edge about 3 eV too low for MgO, and 1.5 eV too high for an oxide of Al and Ti, so it gives no barrier for electrons for insulators like those.", "against_photoemission": "This very pair wasn't compared. In the check's MgO on GaN, the insulator's conduction edge over the channel's valence edge is 2.91 eV below one group's measured value, and the barrier for holes is 1.12 eV above one group's measured value. This design may miss by another amount.", "quench_ps": 14.1, "partly_crystallised": false, "strongest_bragg_peak_of_the_cations": 0.384, "barriers_ev": {"electrons": null, "holes": 1.465}, "r2scan_gap_at_one_k_point_ev": 2.211, "largest_force_left_ev_angstrom": 0.057, "structure_from_learned_potential": {"lattice_angstrom": [[9.567, 5.524, 0.0], [-9.567, 5.524, 0.0], [0.0, 0.0, 46.645]], "sites_fractional": [["Ga", 0.9997, 0.5022, 0.6009], ["Ga", 0.1691, 0.8416, 0.6011], ["Ga", 0.0016, 0.0059, 0.6016], ["Ga", 0.1693, 0.339, 0.602], ["Ga", 0.3372, 0.6721, 0.6006], ["Ga", 0.3368, 0.1732, 0.6004], ["Ga", 0.504, 0.5062, 0.601], ["Ga", 0.6709, 0.8375, 0.6034], ["Ga", 0.5008, 0.0046, 0.6025], ["Ga", 0.6681, 0.3365, 0.5998], ["Ga", 0.8354, 0.6727, 0.6032], ["Ga", 0.8332, 0.1705, 0.6005], ["N", 0.168, 0.6716, 0.5878], ["N", 0.3366, 0.0061, 0.5876], ["N", 0.1691, 0.1719, 0.5876], ["N", 0.3365, 0.5042, 0.5875], ["N", 0.5058, 0.8399, 0.5884], ["N", 0.5029, 0.3395, 0.5871], ["N", 0.6702, 0.6727, 0.5882], ["N", 0.8332, 0.0032, 0.588], ["N", 0.6664, 0.1689, 0.5871], ["N", 0.8341, 0.5058, 0.5879], ["N", 0.0002, 0.8374, 0.5879], ["N", 0.0012, 0.336, 0.5875], ["Ga", 0.1668, 0.6674, 0.546], ["Ga", 0.334, 0.0006, 0.5458], ["Ga", 0.1667, 0.1673, 0.546], ["Ga", 0.3336, 0.5002, 0.5459], ["Ga", 0.5015, 0.8346, 0.5463], ["Ga", 0.5003, 0.3342, 0.5455], ["Ga", 0.6676, 0.6678, 0.5462], ["Ga", 0.833, 0.9998, 0.5461], ["Ga", 0.6663, 0.1664, 0.5456], ["Ga", 0.8337, 0.5014, 0.546], ["Ga", 0.9997, 0.8335, 0.5462], ["Ga", 0.0004, 0.3336, 0.5458], ["N", 0.0, 0.5, 0.5321], ["N", 0.1667, 0.8333, 0.5321], ["N", 0.0, 0.0, 0.5321], ["N", 0.1667, 0.3333, 0.5321], ["N", 0.3333, 0.6667, 0.5321], ["N", 0.3333, 0.1667, 0.5321], ["N", 0.5, 0.5, 0.5321], ["N", 0.6667, 0.8333, 0.5321], ["N", 0.5, 0.0, 0.5321], ["N", 0.6667, 0.3333, 0.5321], ["N", 0.8333, 0.6667, 0.5321], ["N", 0.8333, 0.1667, 0.5321], ["Ga", 0.0, 0.5, 0.4902], ["Ga", 0.1667, 0.8333, 0.4902], ["Ga", 0.0, 0.0, 0.4902], ["Ga", 0.1667, 0.3333, 0.4902], ["Ga", 0.3333, 0.6667, 0.4902], ["Ga", 0.3333, 0.1667, 0.4902], ["Ga", 0.5, 0.5, 0.4902], ["Ga", 0.6667, 0.8333, 0.4902], ["Ga", 0.5, 0.0, 0.4902], ["Ga", 0.6667, 0.3333, 0.4902], ["Ga", 0.8333, 0.6667, 0.4902], ["Ga", 0.8333, 0.1667, 0.4902], ["N", 0.1667, 0.6667, 0.4764], ["N", 0.3333, 1.0, 0.4764], ["N", 0.1667, 0.1667, 0.4764], ["N", 0.3333, 0.5, 0.4764], ["N", 0.5, 0.8333, 0.4764], ["N", 0.5, 0.3333, 0.4764], ["N", 0.6667, 0.6667, 0.4764], ["N", 0.8333, 1.0, 0.4764], ["N", 0.6667, 0.1667, 0.4764], ["N", 0.8333, 0.5, 0.4764], ["N", 0.0, 0.8333, 0.4764], ["N", 1.0, 0.3333, 0.4764], ["Ga", 0.1667, 0.6667, 0.4345], ["Ga", 0.3333, 1.0, 0.4345], ["Ga", 0.1667, 0.1667, 0.4345], ["Ga", 0.3333, 0.5, 0.4345], ["Ga", 0.5, 0.8333, 0.4345], ["Ga", 0.5, 0.3333, 0.4345], ["Ga", 0.6667, 0.6667, 0.4345], ["Ga", 0.8333, 1.0, 0.4345], ["Ga", 0.6667, 0.1667, 0.4345], ["Ga", 0.8333, 0.5, 0.4345], ["Ga", 0.0, 0.8333, 0.4345], ["Ga", 1.0, 0.3333, 0.4345], ["N", 0.0, 0.5, 0.4208], ["N", 0.1667, 0.8333, 0.4208], ["N", 0.0, 0.0, 0.4208], ["N", 0.1667, 0.3333, 0.4208], ["N", 0.3333, 0.6667, 0.4208], ["N", 0.3333, 0.1667, 0.4208], ["N", 0.5, 0.5, 0.4208], ["N", 0.6667, 0.8333, 0.4208], ["N", 0.5, 0.0, 0.4208], ["N", 0.6667, 0.3333, 0.4208], ["N", 0.8333, 0.6667, 0.4208], ["N", 0.8333, 0.1667, 0.4208], ["Ga", 0.0, 0.5, 0.3788], ["Ga", 0.1667, 0.8333, 0.3788], ["Ga", 0.0, 0.0, 0.3788], ["Ga", 0.1667, 0.3333, 0.3788], ["Ga", 0.3333, 0.6667, 0.3788], ["Ga", 0.3333, 0.1667, 0.3788], ["Ga", 0.5, 0.5, 0.3788], ["Ga", 0.6667, 0.8333, 0.3788], ["Ga", 0.5, 0.0, 0.3788], ["Ga", 0.6667, 0.3333, 0.3788], ["Ga", 0.8333, 0.6667, 0.3788], ["Ga", 0.8333, 0.1667, 0.3788], ["N", 0.1667, 0.6667, 0.3651], ["N", 0.3333, 1.0, 0.3651], ["N", 0.1667, 0.1667, 0.3651], ["N", 0.3333, 0.5, 0.3651], ["N", 0.5, 0.8333, 0.3651], ["N", 0.5, 0.3333, 0.3651], ["N", 0.6667, 0.6667, 0.3651], ["N", 0.8333, 1.0, 0.3651], ["N", 0.6667, 0.1667, 0.3651], ["N", 0.8333, 0.5, 0.3651], ["N", 0.0, 0.8333, 0.3651], ["N", 1.0, 0.3333, 0.3651], ["H", 0.3333, 1.0, 0.3432], ["H", 0.1667, 0.1667, 0.3432], ["H", 0.3333, 0.5, 0.3432], ["H", 0.5, 0.8333, 0.3432], ["H", 0.6667, 0.6667, 0.3432], ["H", 0.6667, 0.1667, 0.3432], ["H", 0.8333, 0.5, 0.3432], ["H", 0.0, 0.8333, 0.3432], ["H", 1.0, 0.3333, 0.3432], ["Ga", 0.996, 0.498, 0.9982], ["Ga", 0.1686, 0.8334, 0.0027], ["Ga", 0.9989, 0.0046, 0.0011], ["Ga", 0.162, 0.3327, 0.0007], ["Ga", 0.3295, 0.6648, 0.0015], ["Ga", 0.3332, 0.1659, 0.0018], ["Ga", 0.4979, 0.5, 0.9987], ["Ga", 0.6661, 0.8346, 0.0022], ["Ga", 0.498, 0.0009, 0.001], ["Ga", 0.6635, 0.334, 1.0], ["Ga", 0.8289, 0.6664, 0.0011], ["Ga", 0.8339, 0.1712, 0.9984], ["N", 0.1617, 0.6627, 0.0138], ["N", 0.3331, 0.9989, 0.0152], ["N", 0.1646, 0.1676, 0.0143], ["N", 0.3309, 0.4991, 0.0137], ["N", 0.4983, 0.8334, 0.0143], ["N", 0.5002, 0.3365, 0.0145], ["N", 0.6637, 0.6668, 0.0139], ["N", 0.8317, 0.0024, 0.0137], ["N", 0.666, 0.1676, 0.0133], ["N", 0.832, 0.5013, 0.013], ["N", 0.998, 0.8349, 0.0137], ["N", 0.9982, 0.3355, 0.0141], ["Ga", 0.1654, 0.6651, 0.0558], ["Ga", 0.3338, 0.0002, 0.0565], ["Ga", 0.1665, 0.1671, 0.0559], ["Ga", 0.3334, 0.4995, 0.0555], ["Ga", 0.4997, 0.8336, 0.0561], ["Ga", 0.5007, 0.3344, 0.0557], ["Ga", 0.6658, 0.6659, 0.0558], ["Ga", 0.8335, 0.0011, 0.0557], ["Ga", 0.6672, 0.1671, 0.0553], ["Ga", 0.8336, 0.4998, 0.0553], ["Ga", 0.9995, 0.8337, 0.0558], ["Ga", 0.9997, 0.3337, 0.0555], ["N", 0.0, 0.5, 0.0694], ["N", 0.1667, 0.8333, 0.0694], ["N", 0.0, 0.0, 0.0694], ["N", 0.1667, 0.3333, 0.0694], ["N", 0.3333, 0.6667, 0.0694], ["N", 0.3333, 0.1667, 0.0694], ["N", 0.5, 0.5, 0.0694], ["N", 0.6667, 0.8333, 0.0694], ["N", 0.5, 0.0, 0.0694], ["N", 0.6667, 0.3333, 0.0694], ["N", 0.8333, 0.6667, 0.0694], ["N", 0.8333, 0.1667, 0.0694], ["Ga", 0.0, 0.5, 0.1114], ["Ga", 0.1667, 0.8333, 0.1114], ["Ga", 0.0, 0.0, 0.1114], ["Ga", 0.1667, 0.3333, 0.1114], ["Ga", 0.3333, 0.6667, 0.1114], ["Ga", 0.3333, 0.1667, 0.1114], ["Ga", 0.5, 0.5, 0.1114], ["Ga", 0.6667, 0.8333, 0.1114], ["Ga", 0.5, 0.0, 0.1114], ["Ga", 0.6667, 0.3333, 0.1114], ["Ga", 0.8333, 0.6667, 0.1114], ["Ga", 0.8333, 0.1667, 0.1114], ["N", 0.1667, 0.6667, 0.1251], ["N", 0.3333, 1.0, 0.1251], ["N", 0.1667, 0.1667, 0.1251], ["N", 0.3333, 0.5, 0.1251], ["N", 0.5, 0.8333, 0.1251], ["N", 0.5, 0.3333, 0.1251], ["N", 0.6667, 0.6667, 0.1251], ["N", 0.8333, 1.0, 0.1251], ["N", 0.6667, 0.1667, 0.1251], ["N", 0.8333, 0.5, 0.1251], ["N", 0.0, 0.8333, 0.1251], ["N", 1.0, 0.3333, 0.1251], ["Ga", 0.1667, 0.6667, 0.167], ["Ga", 0.3333, 1.0, 0.167], ["Ga", 0.1667, 0.1667, 0.167], ["Ga", 0.3333, 0.5, 0.167], ["Ga", 0.5, 0.8333, 0.167], ["Ga", 0.5, 0.3333, 0.167], ["Ga", 0.6667, 0.6667, 0.167], ["Ga", 0.8333, 1.0, 0.167], ["Ga", 0.6667, 0.1667, 0.167], ["Ga", 0.8333, 0.5, 0.167], ["Ga", 0.0, 0.8333, 0.167], ["Ga", 1.0, 0.3333, 0.167], ["N", 0.0, 0.5, 0.1808], ["N", 0.1667, 0.8333, 0.1808], ["N", 0.0, 0.0, 0.1808], ["N", 0.1667, 0.3333, 0.1808], ["N", 0.3333, 0.6667, 0.1808], ["N", 0.3333, 0.1667, 0.1808], ["N", 0.5, 0.5, 0.1808], ["N", 0.6667, 0.8333, 0.1808], ["N", 0.5, 0.0, 0.1808], ["N", 0.6667, 0.3333, 0.1808], ["N", 0.8333, 0.6667, 0.1808], ["N", 0.8333, 0.1667, 0.1808], ["Ga", 0.0, 0.5, 0.2227], ["Ga", 0.1667, 0.8333, 0.2227], ["Ga", 0.0, 0.0, 0.2227], ["Ga", 0.1667, 0.3333, 0.2227], ["Ga", 0.3333, 0.6667, 0.2227], ["Ga", 0.3333, 0.1667, 0.2227], ["Ga", 0.5, 0.5, 0.2227], ["Ga", 0.6667, 0.8333, 0.2227], ["Ga", 0.5, 0.0, 0.2227], ["Ga", 0.6667, 0.3333, 0.2227], ["Ga", 0.8333, 0.6667, 0.2227], ["Ga", 0.8333, 0.1667, 0.2227], ["N", 0.1667, 0.6667, 0.2364], ["N", 0.3333, 1.0, 0.2364], ["N", 0.1667, 0.1667, 0.2364], ["N", 0.3333, 0.5, 0.2364], ["N", 0.5, 0.8333, 0.2364], ["N", 0.5, 0.3333, 0.2364], ["N", 0.6667, 0.6667, 0.2364], ["N", 0.8333, 1.0, 0.2364], ["N", 0.6667, 0.1667, 0.2364], ["N", 0.8333, 0.5, 0.2364], ["N", 0.0, 0.8333, 0.2364], ["N", 1.0, 0.3333, 0.2364], ["H", 0.3333, 1.0, 0.2583], ["H", 0.1667, 0.1667, 0.2583], ["H", 0.3333, 0.5, 0.2583], ["H", 0.5, 0.8333, 0.2583], ["H", 0.6667, 0.6667, 0.2583], ["H", 0.6667, 0.1667, 0.2583], ["H", 0.8333, 0.5, 0.2583], ["H", 0.0, 0.8333, 0.2583], ["H", 1.0, 0.3333, 0.2583], ["Nb", 0.6759, 0.1819, 0.6661], ["O", 0.1749, 0.5262, 0.6867], ["O", 0.0294, 0.8416, 0.9094], ["O", 0.3504, 0.2024, 0.7665], ["Nb", 0.174, 0.6666, 0.7106], ["O", 0.9, 0.4494, 0.7881], ["O", 0.6684, 0.4979, 0.6799], ["O", 0.6577, 0.3267, 0.9604], ["O", 0.4986, 0.706, 0.9119], ["O", 0.5919, 0.7276, 0.8583], ["Nb", 0.2868, 0.2199, 0.8752], ["Mg", 0.0213, 0.8648, 0.6624], ["O", 0.3021, 0.6102, 0.8467], ["O", 0.1615, 0.3322, 0.9605], ["Mg", 0.3323, 0.3257, 0.9465], ["O", 0.7013, 0.5315, 0.9127], ["Mg", 0.3306, 0.516, 0.6624], ["O", 0.1738, 0.3485, 0.6413], ["Mg", 0.5318, 0.2027, 0.7576], ["O", 0.3397, 0.6953, 0.9619], ["O", 0.5304, 0.9247, 0.7964], ["O", 0.8649, 0.0624, 0.7413], ["O", 0.3791, 0.1558, 0.8497], ["Mg", 0.613, 0.5535, 0.7764], ["O", 0.7465, 0.2678, 0.8447], ["Mg", 0.8629, 0.0418, 0.9361], ["O", 0.5269, 0.661, 0.8052], ["O", 0.0291, 0.9127, 0.7395], ["O", 0.4101, 0.9982, 0.75], ["O", 0.3395, 0.1684, 0.9638], ["Mg", 0.4904, 0.6539, 0.7262], ["O", 0.5139, 0.1904, 0.6847], ["Mg", 0.0552, 0.0692, 0.7148], ["O", 0.3152, 0.8183, 0.6896], ["Nb", 0.3482, 0.1477, 0.8086], ["Mg", 0.1342, 0.5579, 0.7729], ["O", 0.6947, 0.5496, 0.8145], ["O", 0.5761, 0.8555, 0.7455], ["O", 0.8758, 0.5978, 0.7332], ["Mg", 0.2029, 0.9425, 0.7569], ["O", 0.9516, 0.2063, 0.9085], ["O", 0.6628, 0.3244, 0.6396], ["O", 0.6652, 0.6641, 0.7143], ["Mg", 0.4718, 0.1467, 0.9405], ["O", 0.2266, 0.9704, 0.7997], ["O", 0.542, 0.1957, 0.8029], ["Nb", 0.8767, 0.262, 0.8713], ["O", 0.8935, 0.3974, 0.9025], ["O", 0.3239, 0.6575, 0.7385], ["O", 0.3398, 0.6801, 0.6397], ["Mg", 0.8542, 0.5184, 0.6643], ["O", 0.5579, 0.9568, 0.9099], ["Mg", 0.6913, 0.0421, 0.7273], ["O", 0.4928, 0.5036, 0.9597], ["O", 0.2735, 0.2743, 0.8109], ["Nb", 0.0367, 0.3646, 0.935], ["O", 0.8236, 0.3306, 0.6848], ["Nb", 0.6745, 0.6795, 0.6718], ["Nb", 0.8571, 0.7527, 0.73], ["Mg", 0.3397, 0.5643, 0.8859], ["O", 0.0166, 0.454, 0.737], ["O", 0.7927, 0.8887, 0.8112], ["O", 0.863, 0.7621, 0.8555], ["O", 0.9984, 0.5029, 0.6402], ["Nb", 0.4963, 0.8281, 0.9433], ["O", 0.6577, 0.4089, 0.763], ["Mg", 0.7275, 0.3888, 0.8136], ["O", 0.0301, 0.3369, 0.8505], ["O", 0.3143, 0.3948, 0.8664], ["O", 0.7181, 0.2224, 0.7433], ["O", 0.6563, 0.8388, 0.9609], ["Mg", 0.9877, 0.2609, 0.7262], ["O", 0.2957, 0.7129, 0.7953], ["Mg", 0.2118, 0.4076, 0.8306], ["O", 0.1739, 0.8512, 0.6406], ["Nb", 0.6377, 0.8906, 0.8827], ["O", 0.5029, 0.0111, 0.6425], ["O", 0.7857, 0.8909, 0.9057], ["O", 0.5147, 0.5123, 0.6412], ["Nb", 0.4404, 0.7463, 0.8237], ["O", 0.1553, 0.8305, 0.963], ["O", 0.36, 0.3578, 0.6851], ["Mg", 0.0124, 0.3484, 0.6632], ["O", 0.8304, 0.6878, 0.9604], ["Mg", 0.641, 0.6442, 0.935], ["O", 0.7774, 0.0591, 0.8657], ["O", 0.989, 0.991, 0.9599], ["Mg", 0.32, 0.0022, 0.668], ["O", 0.3507, 0.1957, 0.6402], ["O", 0.9822, 0.4758, 0.9583], ["O", 0.1836, 0.4827, 0.9133], ["Mg", 0.9508, 0.9124, 0.8814], ["O", 0.6628, 0.0226, 0.6861], ["O", 0.8361, 0.6812, 0.6434], ["Nb", 0.7267, 0.7238, 0.8303], ["O", 0.1541, 0.2508, 0.7389], ["O", 0.7641, 0.7422, 0.7636], ["Mg", 0.1684, 0.6771, 0.6529], ["Mg", 0.5949, 0.078, 0.828], ["O", 0.0012, 0.1831, 0.6876], ["O", 0.0013, 0.0161, 0.6406], ["Mg", 0.8488, 0.0221, 0.6633], ["Nb", 0.007, 0.8359, 0.9468], ["O", 0.6006, 0.2375, 0.9073], ["Nb", 0.8298, 0.4171, 0.7513], ["O", 0.4916, 0.9905, 0.9607], ["O", 0.6812, 0.8364, 0.6443], ["O", 0.8639, 0.184, 0.9602], ["Nb", 0.4042, 0.8341, 0.7622], ["O", 0.169, 0.0309, 0.6859], ["O", 0.3486, 0.2379, 0.9118], ["O", 0.4393, 0.492, 0.7546], ["O", 0.5013, 0.6752, 0.6827], ["O", 0.8597, 0.8392, 0.6886], ["Mg", 0.4938, 0.8395, 0.6635], ["Mg", 0.7595, 0.9189, 0.7712], ["Nb", 0.2772, 0.3399, 0.768], ["O", 0.1787, 0.7535, 0.7495], ["O", 0.0336, 0.6724, 0.6877], ["O", 0.5099, 0.9032, 0.8517], ["O", 0.1868, 0.4229, 0.7879], ["Nb", 0.4921, 0.3394, 0.6663], ["Mg", 0.1646, 0.1809, 0.6618], ["O", 0.103, 0.0935, 0.8731], ["Nb", 0.7352, 0.3939, 0.923], ["O", 0.8215, 0.1722, 0.6406]]}, "structure_after_r2scan": {"lattice_angstrom": [[9.567, 5.524, 0.0], [-9.567, 5.524, 0.0], [0.0, 0.0, 46.645]], "sites_fractional": [["Ga", 0.9991, 0.4979, 0.6007], ["Ga", 0.1685, 0.8368, 0.6011], ["Ga", 0.001, 0.0018, 0.6015], ["Ga", 0.1683, 0.3346, 0.6018], ["Ga", 0.3371, 0.6682, 0.6004], ["Ga", 0.3363, 0.1695, 0.6], ["Ga", 0.5037, 0.5019, 0.6009], ["Ga", 0.6705, 0.8331, 0.6034], ["Ga", 0.5004, 0.0004, 0.6024], ["Ga", 0.6672, 0.332, 0.5999], ["Ga", 0.8347, 0.6685, 0.603], ["Ga", 0.8326, 0.1663, 0.6005], ["N", 0.1677, 0.6677, 0.5877], ["N", 0.3362, 0.0022, 0.5876], ["N", 0.1685, 0.168, 0.5876], ["N", 0.3361, 0.5002, 0.5876], ["N", 0.5058, 0.8364, 0.5884], ["N", 0.5027, 0.3359, 0.587], ["N", 0.6696, 0.6689, 0.5882], ["N", 0.8328, 0.9994, 0.588], ["N", 0.6661, 0.1651, 0.5872], ["N", 0.8334, 0.5018, 0.588], ["N", 1.0, 0.8337, 0.588], ["N", 0.0005, 0.3319, 0.5874], ["Ga", 0.1668, 0.6669, 0.546], ["Ga", 0.334, 0.0001, 0.5459], ["Ga", 0.1666, 0.1669, 0.5459], ["Ga", 0.3336, 0.4997, 0.5459], ["Ga", 0.5016, 0.8343, 0.5464], ["Ga", 0.5004, 0.334, 0.5455], ["Ga", 0.6675, 0.6675, 0.5463], ["Ga", 0.8329, 0.9994, 0.5462], ["Ga", 0.6663, 0.1659, 0.5457], ["Ga", 0.8335, 0.501, 0.5461], ["Ga", 0.9997, 0.8331, 0.5462], ["Ga", 0.0003, 0.3331, 0.5458], ["N", 0.0, 0.5, 0.5321], ["N", 0.1667, 0.8333, 0.5321], ["N", 0.0, 0.0, 0.5321], ["N", 0.1667, 0.3333, 0.5321], ["N", 0.3333, 0.6667, 0.5321], ["N", 0.3333, 0.1667, 0.5321], ["N", 0.5, 0.5, 0.5321], ["N", 0.6667, 0.8333, 0.5321], ["N", 0.5, 0.0, 0.5321], ["N", 0.6667, 0.3333, 0.5321], ["N", 0.8333, 0.6667, 0.5321], ["N", 0.8333, 0.1667, 0.5321], ["Ga", 0.0, 0.5, 0.4902], ["Ga", 0.1667, 0.8333, 0.4902], ["Ga", 0.0, 0.0, 0.4902], ["Ga", 0.1667, 0.3333, 0.4902], ["Ga", 0.3333, 0.6667, 0.4902], ["Ga", 0.3333, 0.1667, 0.4902], ["Ga", 0.5, 0.5, 0.4902], ["Ga", 0.6667, 0.8333, 0.4902], ["Ga", 0.5, 0.0, 0.4902], ["Ga", 0.6667, 0.3333, 0.4902], ["Ga", 0.8333, 0.6667, 0.4902], ["Ga", 0.8333, 0.1667, 0.4902], ["N", 0.1667, 0.6667, 0.4764], ["N", 0.3333, 1.0, 0.4764], ["N", 0.1667, 0.1667, 0.4764], ["N", 0.3333, 0.5, 0.4764], ["N", 0.5, 0.8333, 0.4764], ["N", 0.5, 0.3333, 0.4764], ["N", 0.6667, 0.6667, 0.4764], ["N", 0.8333, 1.0, 0.4764], ["N", 0.6667, 0.1667, 0.4764], ["N", 0.8333, 0.5, 0.4764], ["N", 0.0, 0.8333, 0.4764], ["N", 1.0, 0.3333, 0.4764], ["Ga", 0.1667, 0.6667, 0.4345], ["Ga", 0.3333, 1.0, 0.4345], ["Ga", 0.1667, 0.1667, 0.4345], ["Ga", 0.3333, 0.5, 0.4345], ["Ga", 0.5, 0.8333, 0.4345], ["Ga", 0.5, 0.3333, 0.4345], ["Ga", 0.6667, 0.6667, 0.4345], ["Ga", 0.8333, 1.0, 0.4345], ["Ga", 0.6667, 0.1667, 0.4345], ["Ga", 0.8333, 0.5, 0.4345], ["Ga", 0.0, 0.8333, 0.4345], ["Ga", 1.0, 0.3333, 0.4345], ["N", 0.0, 0.5, 0.4208], ["N", 0.1667, 0.8333, 0.4208], ["N", 0.0, 0.0, 0.4208], ["N", 0.1667, 0.3333, 0.4208], ["N", 0.3333, 0.6667, 0.4208], ["N", 0.3333, 0.1667, 0.4208], ["N", 0.5, 0.5, 0.4208], ["N", 0.6667, 0.8333, 0.4208], ["N", 0.5, 0.0, 0.4208], ["N", 0.6667, 0.3333, 0.4208], ["N", 0.8333, 0.6667, 0.4208], ["N", 0.8333, 0.1667, 0.4208], ["Ga", 0.0, 0.5, 0.3788], ["Ga", 0.1667, 0.8333, 0.3788], ["Ga", 0.0, 0.0, 0.3788], ["Ga", 0.1667, 0.3333, 0.3788], ["Ga", 0.3333, 0.6667, 0.3788], ["Ga", 0.3333, 0.1667, 0.3788], ["Ga", 0.5, 0.5, 0.3788], ["Ga", 0.6667, 0.8333, 0.3788], ["Ga", 0.5, 0.0, 0.3788], ["Ga", 0.6667, 0.3333, 0.3788], ["Ga", 0.8333, 0.6667, 0.3788], ["Ga", 0.8333, 0.1667, 0.3788], ["N", 0.1667, 0.6667, 0.3651], ["N", 0.3333, 1.0, 0.3651], ["N", 0.1667, 0.1667, 0.3651], ["N", 0.3333, 0.5, 0.3651], ["N", 0.5, 0.8333, 0.3651], ["N", 0.5, 0.3333, 0.3651], ["N", 0.6667, 0.6667, 0.3651], ["N", 0.8333, 1.0, 0.3651], ["N", 0.6667, 0.1667, 0.3651], ["N", 0.8333, 0.5, 0.3651], ["N", 0.0, 0.8333, 0.3651], ["N", 1.0, 0.3333, 0.3651], ["H", 0.3333, 1.0, 0.3432], ["H", 0.1667, 0.1667, 0.3432], ["H", 0.3333, 0.5, 0.3432], ["H", 0.5, 0.8333, 0.3432], ["H", 0.6667, 0.6667, 0.3432], ["H", 0.6667, 0.1667, 0.3432], ["H", 0.8333, 0.5, 0.3432], ["H", 0.0, 0.8333, 0.3432], ["H", 1.0, 0.3333, 0.3432], ["Ga", 0.9944, 0.4951, 0.9968], ["Ga", 0.169, 0.832, 0.0025], ["Ga", 0.9998, 0.0039, 0.0011], ["Ga", 0.163, 0.3316, 0.0006], ["Ga", 0.3298, 0.6635, 0.001], ["Ga", 0.3334, 0.1645, 0.0018], ["Ga", 0.4984, 0.4986, 0.9984], ["Ga", 0.6666, 0.8348, 0.0018], ["Ga", 0.4983, 0.9997, 0.0002], ["Ga", 0.663, 0.3323, 0.0001], ["Ga", 0.8289, 0.6655, 0.0007], ["Ga", 0.8343, 0.1702, 0.9984], ["N", 0.161, 0.6601, 0.0132], ["N", 0.3337, 0.9973, 0.0151], ["N", 0.1652, 0.1667, 0.0144], ["N", 0.3318, 0.4984, 0.0135], ["N", 0.4982, 0.8324, 0.0141], ["N", 0.5003, 0.3355, 0.0146], ["N", 0.664, 0.6666, 0.0136], ["N", 0.8325, 0.0018, 0.0137], ["N", 0.6661, 0.1659, 0.0132], ["N", 0.8328, 0.5004, 0.0126], ["N", 0.9985, 0.8338, 0.0136], ["N", 0.9989, 0.3354, 0.0137], ["Ga", 0.1651, 0.6644, 0.0554], ["Ga", 0.3341, 0.0001, 0.0563], ["Ga", 0.1666, 0.1671, 0.056], ["Ga", 0.3335, 0.4995, 0.0554], ["Ga", 0.4996, 0.8336, 0.0559], ["Ga", 0.5006, 0.3343, 0.0557], ["Ga", 0.6657, 0.6659, 0.0556], ["Ga", 0.8334, 0.0011, 0.0557], ["Ga", 0.6669, 0.1666, 0.0552], ["Ga", 0.8339, 0.4998, 0.0551], ["Ga", 0.9995, 0.8335, 0.0558], ["Ga", 0.9998, 0.334, 0.0552], ["N", 0.0, 0.5, 0.0694], ["N", 0.1667, 0.8333, 0.0694], ["N", 0.0, 0.0, 0.0694], ["N", 0.1667, 0.3333, 0.0694], ["N", 0.3333, 0.6667, 0.0694], ["N", 0.3333, 0.1667, 0.0694], ["N", 0.5, 0.5, 0.0694], ["N", 0.6667, 0.8333, 0.0694], ["N", 0.5, 0.0, 0.0694], ["N", 0.6667, 0.3333, 0.0694], ["N", 0.8333, 0.6667, 0.0694], ["N", 0.8333, 0.1667, 0.0694], ["Ga", 0.0, 0.5, 0.1114], ["Ga", 0.1667, 0.8333, 0.1114], ["Ga", 0.0, 0.0, 0.1114], ["Ga", 0.1667, 0.3333, 0.1114], ["Ga", 0.3333, 0.6667, 0.1114], ["Ga", 0.3333, 0.1667, 0.1114], ["Ga", 0.5, 0.5, 0.1114], ["Ga", 0.6667, 0.8333, 0.1114], ["Ga", 0.5, 0.0, 0.1114], ["Ga", 0.6667, 0.3333, 0.1114], ["Ga", 0.8333, 0.6667, 0.1114], ["Ga", 0.8333, 0.1667, 0.1114], ["N", 0.1667, 0.6667, 0.1251], ["N", 0.3333, 1.0, 0.1251], ["N", 0.1667, 0.1667, 0.1251], ["N", 0.3333, 0.5, 0.1251], ["N", 0.5, 0.8333, 0.1251], ["N", 0.5, 0.3333, 0.1251], ["N", 0.6667, 0.6667, 0.1251], ["N", 0.8333, 1.0, 0.1251], ["N", 0.6667, 0.1667, 0.1251], ["N", 0.8333, 0.5, 0.1251], ["N", 0.0, 0.8333, 0.1251], ["N", 1.0, 0.3333, 0.1251], ["Ga", 0.1667, 0.6667, 0.167], ["Ga", 0.3333, 1.0, 0.167], ["Ga", 0.1667, 0.1667, 0.167], ["Ga", 0.3333, 0.5, 0.167], ["Ga", 0.5, 0.8333, 0.167], ["Ga", 0.5, 0.3333, 0.167], ["Ga", 0.6667, 0.6667, 0.167], ["Ga", 0.8333, 1.0, 0.167], ["Ga", 0.6667, 0.1667, 0.167], ["Ga", 0.8333, 0.5, 0.167], ["Ga", 0.0, 0.8333, 0.167], ["Ga", 1.0, 0.3333, 0.167], ["N", 0.0, 0.5, 0.1808], ["N", 0.1667, 0.8333, 0.1808], ["N", 0.0, 0.0, 0.1808], ["N", 0.1667, 0.3333, 0.1808], ["N", 0.3333, 0.6667, 0.1808], ["N", 0.3333, 0.1667, 0.1808], ["N", 0.5, 0.5, 0.1808], ["N", 0.6667, 0.8333, 0.1808], ["N", 0.5, 0.0, 0.1808], ["N", 0.6667, 0.3333, 0.1808], ["N", 0.8333, 0.6667, 0.1808], ["N", 0.8333, 0.1667, 0.1808], ["Ga", 0.0, 0.5, 0.2227], ["Ga", 0.1667, 0.8333, 0.2227], ["Ga", 0.0, 0.0, 0.2227], ["Ga", 0.1667, 0.3333, 0.2227], ["Ga", 0.3333, 0.6667, 0.2227], ["Ga", 0.3333, 0.1667, 0.2227], ["Ga", 0.5, 0.5, 0.2227], ["Ga", 0.6667, 0.8333, 0.2227], ["Ga", 0.5, 0.0, 0.2227], ["Ga", 0.6667, 0.3333, 0.2227], ["Ga", 0.8333, 0.6667, 0.2227], ["Ga", 0.8333, 0.1667, 0.2227], ["N", 0.1667, 0.6667, 0.2364], ["N", 0.3333, 1.0, 0.2364], ["N", 0.1667, 0.1667, 0.2364], ["N", 0.3333, 0.5, 0.2364], ["N", 0.5, 0.8333, 0.2364], ["N", 0.5, 0.3333, 0.2364], ["N", 0.6667, 0.6667, 0.2364], ["N", 0.8333, 1.0, 0.2364], ["N", 0.6667, 0.1667, 0.2364], ["N", 0.8333, 0.5, 0.2364], ["N", 0.0, 0.8333, 0.2364], ["N", 1.0, 0.3333, 0.2364], ["H", 0.3333, 1.0, 0.2583], ["H", 0.1667, 0.1667, 0.2583], ["H", 0.3333, 0.5, 0.2583], ["H", 0.5, 0.8333, 0.2583], ["H", 0.6667, 0.6667, 0.2583], ["H", 0.6667, 0.1667, 0.2583], ["H", 0.8333, 0.5, 0.2583], ["H", 0.0, 0.8333, 0.2583], ["H", 1.0, 0.3333, 0.2583], ["Nb", 0.6755, 0.1725, 0.6661], ["O", 0.1752, 0.515, 0.6858], ["O", 0.0355, 0.8453, 0.9099], ["O", 0.3484, 0.1753, 0.7662], ["Nb", 0.1703, 0.6504, 0.7105], ["O", 0.9105, 0.4379, 0.7873], ["O", 0.667, 0.4866, 0.6796], ["O", 0.6562, 0.3224, 0.961], ["O", 0.5042, 0.6963, 0.9122], ["O", 0.5963, 0.7128, 0.8592], ["Nb", 0.3012, 0.2107, 0.8757], ["Mg", 0.0203, 0.8559, 0.6621], ["O", 0.3084, 0.5937, 0.8461], ["O", 0.1629, 0.3262, 0.9606], ["Mg", 0.3344, 0.3208, 0.946], ["O", 0.7132, 0.5207, 0.9131], ["Mg", 0.3301, 0.5058, 0.6617], ["O", 0.1711, 0.3383, 0.6411], ["Mg", 0.5363, 0.1886, 0.7578], ["O", 0.3404, 0.6871, 0.9613], ["O", 0.5527, 0.9044, 0.7938], ["O", 0.8531, 0.0458, 0.744], ["O", 0.3814, 0.1358, 0.8501], ["Mg", 0.6161, 0.5404, 0.7784], ["O", 0.7575, 0.256, 0.8426], ["Mg", 0.8554, 0.0302, 0.9373], ["O", 0.5326, 0.6386, 0.8056], ["O", 0.0327, 0.9007, 0.7392], ["O", 0.4218, 0.9833, 0.7491], ["O", 0.3393, 0.1638, 0.9639], ["Mg", 0.4839, 0.6272, 0.7256], ["O", 0.5126, 0.1799, 0.6846], ["Mg", 0.0639, 0.0575, 0.7143], ["O", 0.3129, 0.8033, 0.6896], ["Nb", 0.3514, 0.1245, 0.809], ["Mg", 0.1385, 0.5382, 0.7727], ["O", 0.7095, 0.5412, 0.8159], ["O", 0.5683, 0.8304, 0.7421], ["O", 0.8734, 0.5875, 0.7339], ["Mg", 0.2107, 0.9342, 0.7564], ["O", 0.9538, 0.1935, 0.9091], ["O", 0.6602, 0.3145, 0.6394], ["O", 0.6656, 0.6504, 0.714], ["Mg", 0.4767, 0.1507, 0.9396], ["O", 0.2306, 0.9479, 0.7998], ["O", 0.5433, 0.171, 0.8027], ["Nb", 0.8814, 0.2519, 0.8708], ["O", 0.9073, 0.3916, 0.9012], ["O", 0.3163, 0.631, 0.7386], ["O", 0.3399, 0.6716, 0.6394], ["Mg", 0.8531, 0.5083, 0.664], ["O", 0.5446, 0.9381, 0.9081], ["Mg", 0.6847, 0.0262, 0.7276], ["O", 0.4949, 0.4987, 0.9594], ["O", 0.2817, 0.2563, 0.8108], ["Nb", 0.0381, 0.3536, 0.9341], ["O", 0.8234, 0.3228, 0.6841], ["Nb", 0.6746, 0.6695, 0.6719], ["Nb", 0.8552, 0.7447, 0.731], ["Mg", 0.3471, 0.5517, 0.8857], ["O", 0.0179, 0.44, 0.7364], ["O", 0.795, 0.874, 0.8128], ["O", 0.8756, 0.7595, 0.8574], ["O", 0.9978, 0.4945, 0.6399], ["Nb", 0.4955, 0.8232, 0.9429], ["O", 0.6628, 0.3934, 0.7666], ["Mg", 0.7343, 0.3765, 0.8119], ["O", 0.037, 0.3183, 0.851], ["O", 0.3325, 0.386, 0.866], ["O", 0.7214, 0.2156, 0.7416], ["O", 0.6603, 0.8467, 0.9608], ["Mg", 0.9816, 0.2381, 0.7284], ["O", 0.3054, 0.6987, 0.7947], ["Mg", 0.2192, 0.3894, 0.8309], ["O", 0.1723, 0.8406, 0.6405], ["Nb", 0.6361, 0.8759, 0.8825], ["O", 0.5015, 0.0019, 0.6424], ["O", 0.7864, 0.8836, 0.9062], ["O", 0.5151, 0.5033, 0.641], ["Nb", 0.4481, 0.7279, 0.8231], ["O", 0.1556, 0.8253, 0.963], ["O", 0.3587, 0.3483, 0.685], ["Mg", 0.0119, 0.339, 0.6639], ["O", 0.8307, 0.6862, 0.9602], ["Mg", 0.6449, 0.6317, 0.934], ["O", 0.7779, 0.048, 0.8663], ["O", 0.9897, 0.9889, 0.9603], ["Mg", 0.321, 0.9907, 0.6677], ["O", 0.35, 0.1889, 0.6398], ["O", 0.9715, 0.4644, 0.9565], ["O", 0.1893, 0.4653, 0.9125], ["Mg", 0.9554, 0.9165, 0.8821], ["O", 0.6626, 0.013, 0.686], ["O", 0.835, 0.6733, 0.6432], ["Nb", 0.7376, 0.7117, 0.8322], ["O", 0.1526, 0.2311, 0.7398], ["O", 0.7602, 0.7313, 0.7641], ["Mg", 0.1684, 0.667, 0.6532], ["Mg", 0.612, 0.0616, 0.8257], ["O", 0.0, 0.1698, 0.6885], ["O", 0.0004, 0.0077, 0.6405], ["Mg", 0.8472, 0.0114, 0.6639], ["Nb", 0.0092, 0.8351, 0.9471], ["O", 0.6253, 0.2316, 0.9086], ["Nb", 0.8343, 0.4088, 0.751], ["O", 0.4917, 0.9862, 0.9599], ["O", 0.6803, 0.8269, 0.6443], ["O", 0.8642, 0.1801, 0.9601], ["Nb", 0.4056, 0.8134, 0.7606], ["O", 0.172, 0.0212, 0.6851], ["O", 0.3688, 0.2322, 0.9122], ["O", 0.4423, 0.4692, 0.7548], ["O", 0.5, 0.6623, 0.6824], ["O", 0.8593, 0.8298, 0.6889], ["Mg", 0.4936, 0.8287, 0.6638], ["Mg", 0.7406, 0.9011, 0.7738], ["Nb", 0.2795, 0.3184, 0.7685], ["O", 0.1864, 0.744, 0.749], ["O", 0.0309, 0.657, 0.6878], ["O", 0.5177, 0.8891, 0.8496], ["O", 0.1916, 0.404, 0.7884], ["Nb", 0.4905, 0.3284, 0.6663], ["Mg", 0.1645, 0.1718, 0.6614], ["O", 0.1158, 0.0936, 0.8741], ["Nb", 0.7545, 0.3902, 0.925], ["O", 0.8201, 0.1624, 0.6406]]}, "definitions": "The barrier for holes is the channel's valence edge less the insulator's, and that for electrons is the insulator's conduction edge less the channel's. By our own rule, the glass's valence edge passes over one filled level for every 20 anions, which in oxides usually puts it 0.2 to 0.7 eV under the highest, and with nitrogen can put it further. Its conduction edge passes over up to as many empty levels that are spread over fewer than ten atoms.", "run_times": ["r²SCAN and HSE06 on the channel's crystal (4 atoms): 11 s on 16 vCPUs (Intel Xeon).", "melt, quench and vibrations of the glass with PET-MAD, 6 runs (117 atoms): 2,154 to 2,867 s each on 4 vCPUs (AMD EPYC).", "r²SCAN relaxation of the glass in the DFT code, 6 runs (117 atoms): 114 to 798 s each on 16 vCPUs (AMD EPYC, Intel Xeon).", "levels of the glass in the DFT code, once with HSE06 and twice with dielectric-dependent PBE0, 6 runs (117 atoms): 265 to 1,353 s each on 16 vCPUs (AMD EPYC, Intel Xeon).", "melt and quench of the insulator on the channel with PET-MAD, 10 runs (294 atoms): 858 to 2,534 s each on 16 vCPUs (AMD EPYC, Intel Xeon).", "r²SCAN relaxation of the stack in the DFT code, 10 runs (384 atoms): 367 to 1,174 s each on 16 vCPUs (AMD EPYC, Intel Xeon)."]}